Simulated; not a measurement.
{"formula": "Ni2PdZn8", "space_group": "C2/m", "property": "orbital make-up of the electronic states", "method": {"name": "r²SCAN, with Löwdin's projections of the states", "program": "our DFT code", "known_error": "In our tests on 61 crystals, our DFT code and VASP agreed within 0.05 eV on a centre and 1 point on a share nine times in ten, but another choice of orbitals often changes a share by 10 to 60% of itself, and typically moves a centre by 0.1 eV, or by 0.3 for an early metal's d and 0.7 for a metal's p."}, "notes": ["Our DFT code projects the states on free atoms' orbitals, made orthogonal by Löwdin's method, and our own script averages over energy, so counts and shares are approximate.", "A shell's centre is the mean energy of the middle 80% of its filled states, over all its element's atoms, and its marks are the means around their 10% and 90% points. Its count includes its share of the bonds, so a formally empty shell has one too.", "In our tests against measurement (in arXiv:1505.05245 and arXiv:2007.11150), r²SCAN put the d states of Zn and Cd 1.6 to 3.2 eV too high.", "Energies are from the Fermi level, and states are counted down to −12 eV, or −17 for Zn 3d. A shell may have gaps between its marks, so its centre is a mean and needn't be a level. Weight in a distant band can pull a mark far out, and the centre too.", "Densities of states are of both spins, and are converged to about 5%, except beside narrow peaks and in dips. Those at the Fermi level are averaged over about 0.1 eV, so beside a steep edge they take in its tail."], "caution": "Some of these results are doubtful; see the notes after them.", "values": {"filled_shells": {"Ni 3d": {"electrons_per_atom": 9.1, "centre_eV": -1.79, "lower_mark_eV": -3.2, "upper_mark_eV": -1.0}, "Pd 4d": {"electrons_per_atom": 9.6, "centre_eV": -3.59, "lower_mark_eV": -5.8, "upper_mark_eV": -2.3}, "Zn 3d": {"electrons_per_atom": 10.0, "centre_eV": -7.76, "lower_mark_eV": -8.4, "upper_mark_eV": -7.1}}, "states_at_the_fermi_level_per_eV_per_atom": 0.25, "mean_states_per_eV_per_atom_in_ranges_from_the_fermi_level": {"−1.5 to 0 eV": 0.65, "−0.3 to 0 eV": 0.28, "0 to 0.3 eV": 0.25, "0 to 1.5 eV": 0.24}, "shares_at_the_fermi_level_percent": {"Ni 3d": 25, "Pd 4d": 4, "Zn 3d": 2, "the rest": 69}, "states_at_the_fermi_level_per_eV_per_atom_of_its_element": {"Ni 3d": 0.34, "Pd 4d": 0.12, "Zn 3d": 0.006}}, "structure": {"cell": {"a": 13.253, "b": 3.775, "c": 6.077, "beta": 109.59}, "sites": [["Ni", "4i", 0.2725, 0, 0.355], ["Pd", "2a", 0, 0, 0], ["Zn", "4i", 0.1035, 0, 0.4639], ["Zn", "4i", 0.184, 0, 0.911], ["Zn", "4i", 0.3555, 0, 0.7959], ["Zn", "4i", 0.4527, 0, 0.2723]], "relaxed_in": "r²SCAN", "starting_structure": "a calculated one from the Alexandria database"}, "ground_state": {"method": "r²SCAN", "program": "our DFT code", "energy_above_hull_meV_per_atom": 30, "magnetic_order": "none"}, "notes_on_the_results": {"notes": ["Within 1.5 eV of the Fermi level the density of states, per eV and atom and averaged over about 0.1 eV, is highest (1.54) at −1.45 eV. It stays above half of that from −2.38 to −1.02 eV, which reaches beyond those 1.5 eV. Within 1.5 eV of the Fermi level it is lowest (0.20) at +1.40 eV.", "The rest of the states lies in shells that aren't named, such as most elements' outer s, or in no orbital, as between the atoms. At the Fermi level it is so large that the named shells are a poor description. Most metals' empty p shells aren't projected on, so their neighbours' counts and shares take in part of that weight."]}, "run_times": {"this_property": ["Our DFT code, r²SCAN single point with density of states (11 atoms, 600 k-points, 3,888-point k-mesh for the density of states): 2.3 min on 16 vCPUs (Intel Xeon)."]}}